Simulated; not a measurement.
{"formula": "Pd6Ag5Au", "space_group": "C2/m", "property": "electric field gradients and quadrupole couplings", "method": {"name": "r²SCAN", "program": "our DFT code", "known_error": "These runs use's own PAW data, which differ from the ground state's."}, "notes": ["The gradients are for atoms at rest. Vzz is the tensor's principal value of largest size. A coupling is the size of eQVzz/h, for the isotope's tabulated quadrupole moment Q (Stone, IAEA, INDC(NDS)-0833, 2021). A site's number counts its element's sites in the structure's order.", "Spin–orbit coupling is left out, which can move the gradients at and beside Au. In our tests it moved some heavy elements' by next to nothing, and Bi's in Bi₂Se₃ by over half."], "caution": "Some of these results are doubtful; see the notes after them.", "values": {"sites": {"Pd1": {"Vzz_1e21_V_per_m2": -1.38, "asymmetry": 0.06, "isotope": "105Pd", "quadrupole_coupling_size_MHz": 22.0, "highest_NQR_line_MHz": 6.6}, "Pd2": {"Vzz_1e21_V_per_m2": -1.44, "asymmetry": 0.06, "isotope": "105Pd", "quadrupole_coupling_size_MHz": 23.0, "highest_NQR_line_MHz": 6.91}, "Ag1": {"Vzz_1e21_V_per_m2": -3.28, "asymmetry": 0.11}, "Ag2": {"Vzz_1e21_V_per_m2": -3.27, "asymmetry": 0.05}, "Ag3": {"Vzz_1e21_V_per_m2": -1.64, "asymmetry": 0.02}, "Au": {"Vzz_1e21_V_per_m2": -6.45, "asymmetry": 0.05, "Vzz_axis": "at 35° to its shortest bond (to Pd)", "isotope": "197Au", "quadrupole_coupling_size_MHz": 85.4, "highest_NQR_line_MHz": 42.7}}}, "structure": {"cell": {"a": 4.9, "b": 8.487, "c": 9.375, "beta": 100.11}, "sites": [["Pd", "4i", 0.2512, 0, 0.7505], ["Pd", "8j", 0.2497, 0.3338, 0.7503], ["Ag", "2a", 0, 0, 0], ["Ag", "4g", 0, 0.3329, 0], ["Ag", "4h", 0, 0.1667, 0.5], ["Au", "2d", 0, 0.5, 0.5]], "relaxed_in": "r²SCAN", "starting_structure": "a calculated one from the Alexandria database"}, "ground_state": {"method": "r²SCAN", "program": "our DFT code", "energy_above_hull_meV_per_atom": 1, "magnetic_order": "none"}, "notes_on_the_results": {"notes": ["By Löwdin's projections in our DFT code, Au's d orbitals hold 9.77 electrons, and dxy + dx²−y² − (dxz + dyz)/2 − dz² is +0.02, with z along the axis of Vzz. These counts move charge from anions to cations, so they compare only between sites with like neighbours, and to about 0.03 electron. A positive imbalance makes Vzz more positive, but uneven p orbitals, which aren't counted, often outweigh it.", "The gradient at Pd1 and Pd2 is what is left of large parts that cancel. In our repeats of gradients over 0.3 × 10²¹ V/m² that passed our other checks, our DFT code's and VASP's sizes differed by over a quarter at 3 of 36 sites of Pd.", "The gradient at Au is less sure than the known error says. Those of linear gold(I) were 11 to 38% too small, and those of square-planar gold(III) up to 1.9 mm/s off, most of all where the measured one is near zero.", "At Pd1, Pd2, Ag1, Ag2 and Ag3, a coarser mesh of k-points may change the gradient by up to a quarter, or by 0.04 × 10²¹ V/m² where it is small."]}, "run_times": {"this_property": ["Our DFT code, r²SCAN single point with electric field gradients (12 atoms, 1,183 k-points): 38 s on 16 vCPUs (Intel Xeon).", "Our DFT code, r²SCAN single point with electric field gradients on a coarser k-mesh as a check (12 atoms, 500 k-points): 71 s on 4 vCPUs (Intel Xeon).", "Our DFT code, r²SCAN single point (12 atoms, 500 k-points): 41 s on 16 vCPUs (AMD EPYC).", "Together these used 26 vCPU-minutes."]}}